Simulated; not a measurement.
{"formula": "Rb3V2Br9", "space_group": "P6_3/mmc", "property": "surface energy and band edges", "of": {"face": "(0 0 0 1)", "termination": "Rb, with 3 Br at 0.26 Å beneath it as cut"}, "method": {"name": "r²SCAN+U+rVV10 (U = 1 eV on V) on a slab, with HSE06 for the band edges that are marked so", "program": "dft", "known_error": "Magnets with a gap are untested, and on ten faces of other crystals ionisation energies were on average 0.8 eV too low in r²SCAN and 0.4 eV off in HSE06, and up to 1.7 and 1.1 too low. No slab in those tests had a U."}, "notes": ["The slab was started in the crystal's magnetic order, and no other was tried at the face.", "The moments are sizes, for each element's outermost atoms, however deep those lie. Each is within a sphere whose radius is about 0.4 of its atom's shortest bond, so a change in that bond at the face changes the value by that alone.", "The cut breaks 12.8 Rb–Br (3.63 Å) bonds per nm², for the two new faces together.", "In the slab's middle, the orbitals that have a U started from the crystal's own filling. Near its faces they went on from a thinner slab's, which had started from that too. The free atoms were slightly shaken. The outer ions' other fillings weren't searched, and one may lie lower.", "The slab is bare and stoichiometric. A learned potential (PET-OMat) chose its cut and starting positions, from which r²SCAN+U+rVV10 relaxed it, with its middle held. A reconstruction may have been missed.", "The remaining notes are on the crystal's structure and ground state.", "In our tests on five chlorides and bromides, the gap in r²SCAN with a U was up to 1.5 eV too narrow.", "r²SCAN+U+rVV10 can choose the wrong magnetic order, or give one to a crystal that really has none."], "caution": "Some of these results are doubtful; see the notes after them.", "values": {"surface_energy_J_per_m2": 0.17, "ionisation_energy_eV": 6.0, "electron_affinity_eV": 5.07, "ionisation_energy_hse06_eV": 6.71, "electron_affinity_hse06_eV": 4.57, "gap_at_face_eV": 0.93, "tensile_surface_stress_averaged_over_directions_N_per_m": 0.0, "outer_atoms_move_out_from_slab_middle_A": {"Rb": -0.34}, "moment_within_spheres_of_topmost_atoms_μB": {"V": 1.81}, "their_moment_within_spheres_in_the_crystal_μB": {"V": 1.81}}, "structure": {"cell": {"a": 7.358, "c": 18.409}, "sites": [["Rb", "2b", 0, 0, 0.25], ["Rb", "4f", "1/3", "2/3", 0.0733], ["V", "4f", "1/3", "2/3", 0.6572], ["Br", "6h", 0.5072, 0.0144, 0.25], ["Br", "12k", 0.1688, 0.3376, 0.5874]], "relaxed_in": "r²SCAN+U+rVV10 (U = 1 eV on V)", "starting_structure": "a calculated one from the Materials Project", "slab": {"atoms": 56, "thickness_A": 36.8, "surface_cell": {"a": 7.36, "b": 7.36, "gamma": 120.0}}}, "ground_state": {"method": "r²SCAN+U+rVV10", "program": "dft", "energy_above_hull_meV_per_atom": 0, "magnetic_order": "ferromagnetic", "kind_of_order_is_decided_in_this_method": false}, "notes_on_the_results": {"notes": ["In HSE06 the crystal and the slab may have their open shells in different states, so its band edges are less sure.", "The remaining notes are on the crystal's structure and ground state.", "The magnetic order is undecided, since the lowest states are too close to rank with confidence.", "The gap depends on the order: in r²SCAN+U+rVV10 and on the same k-points, another state, with opposed spins and no net moment, has a gap that is 0.22 eV wider."]}, "run_times": {"this_property": ["The learned potential PET-OMat, first guess at the structure, which DFT may not use (28 atoms): 11 s on 4 vCPUs (AMD EPYC).", "The learned potential PET-OMat, screening and relaxations of candidate slabs, 4 runs: from 48 s (at most 96 atoms, 1 face) to 9.7 min (at most 200 atoms, 8 faces) on 16 vCPUs, summing to 17 min.", "r²SCAN+U+rVV10 relaxation in a fixed cell, 10 runs (spin-polarised): from 85 s (28 atoms, 32 k-points, 5 steps) to 21 min (56 atoms, 6 k-points, cell with vacuum, 5 steps) on 16 vCPUs, summing to 76 min.", "r²SCAN+U+rVV10 single point, 12 runs (spin-polarised): from 21 s (28 atoms, 32 k-points) to 12 min (84 atoms, 8 k-points, cell with vacuum) on 16 vCPUs, summing to 38 min.", "r²SCAN+U+rVV10 single point with band energies, 5 runs (spin-polarised): from 21 s (28 atoms, 18 k-points, bands at 1 k-point) to 21 min (84 atoms, 8 k-points, bands at 11 k-points, cell with vacuum) on 16 vCPUs, summing to 33 min.", "HSE06 single point with band energies (28 atoms, 18 k-points, bands at 2 k-points, spin-polarised): 2.0 min on 32 vCPUs (Intel Xeon).", "HSE06 single point (28 atoms, 9 k-points, spin-polarised, cell with vacuum): 2.5 h on 16 vCPUs (Intel Xeon).", "HSE06 single point (56 atoms, 3 k-points, spin-polarised, cell with vacuum): 4.5 h on 32 vCPUs (Intel Xeon).", "HSE06 single point, with its SCF unconverged (56 atoms, 3 k-points, spin-polarised, cell with vacuum): 20 min on 32 vCPUs (Intel Xeon).", "Together these used 240 vCPU-hours.", "These runs were for 4 cuts of its faces together."]}}